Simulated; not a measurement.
{"formula": "HfZr2Ni2AuZn3", "space_group": "Amm2", "property": "orbital make-up of the electronic states", "method": {"name": "r²SCAN, with Löwdin's projections of the states", "program": "our DFT code", "known_error": "In our tests on 61 crystals, our DFT code and VASP agreed within 0.05 eV on a centre and 1 point on a share nine times in ten, but another choice of orbitals often changes a share by 10 to 60% of itself, and typically moves a centre by 0.1 eV, or by 0.3 for an early metal's d and 0.7 for a metal's p."}, "notes": ["Our DFT code projects the states on free atoms' orbitals, made orthogonal by Löwdin's method, and our own script averages over energy, so counts and shares are approximate.", "A shell's centre is the mean energy of the middle 80% of its filled states, over all its element's atoms, and its marks are the means around their 10% and 90% points. Its count includes its share of the bonds, so a formally empty shell has one too.", "In our tests against measurement (in arXiv:1505.05245 and arXiv:2007.11150), r²SCAN put the d states of Zn and Cd 1.6 to 3.2 eV too high.", "Energies are from the Fermi level, and states are counted down to −12 eV, or −17 for Hf 5d, Zr 4d and Zn 3d. A shell may have gaps between its marks, so its centre is a mean and needn't be a level. Weight in a distant band can pull a mark far out, and the centre too.", "Densities of states are of both spins, and are converged to about 5%, except beside narrow peaks and in dips. Those at the Fermi level are averaged over about 0.1 eV, so beside a steep edge they take in its tail.", "The rest of the states lies in shells that aren't named, such as most elements' outer s, or in no orbital, as between the atoms. Most metals' empty p shells aren't projected on, so their neighbours' counts and shares take in part of that weight.", "These states are calculated without spin–orbit coupling, which would split Au 5d and Hf 5d."], "values": {"filled_shells": {"Hf 5d": {"electrons_per_atom": 3.3, "centre_eV": -2.34, "lower_mark_eV": -5.7, "upper_mark_eV": -0.4}, "Zr 4d": {"electrons_per_atom": 3.4, "centre_eV": -2.19, "lower_mark_eV": -5.4, "upper_mark_eV": -0.4}, "Ni 3d": {"electrons_per_atom": 8.8, "centre_eV": -2.28, "lower_mark_eV": -3.1, "upper_mark_eV": -1.3}, "Au 5d": {"electrons_per_atom": 9.6, "centre_eV": -5.52, "lower_mark_eV": -7.3, "upper_mark_eV": -4.1}, "Zn 3d": {"electrons_per_atom": 9.9, "centre_eV": -7.38, "lower_mark_eV": -7.7, "upper_mark_eV": -6.8}}, "states_at_the_fermi_level_per_eV_per_atom": 0.56, "mean_states_per_eV_per_atom_in_ranges_from_the_fermi_level": {"−1.5 to 0 eV": 0.62, "−0.3 to 0 eV": 0.59, "0 to 0.3 eV": 0.61, "0 to 1.5 eV": 0.52}, "shares_at_the_fermi_level_percent": {"Zr 4d": 35, "Hf 5d": 16, "Ni 3d": 14, "Au 5d": 1, "Zn 3d": 1, "the rest": 34}, "states_at_the_fermi_level_per_eV_per_atom_of_its_element": {"Hf 5d": 0.81, "Zr 4d": 0.88, "Ni 3d": 0.34, "Au 5d": 0.068, "Zn 3d": 0.009}}, "structure": {"cell": {"a": 3.425, "b": 12.126, "c": 7.028}, "sites": [["Hf", "2a", 0, 0, 0], ["Zr", "4d", 0, 0.2048, 0.3867], ["Ni", "4e", 0.5, 0.1656, 0.0902], ["Au", "2a", 0, 0, 0.5921], ["Zn", "2b", 0.5, 0, 0.3121], ["Zn", "4e", 0.5, 0.1388, 0.7308]], "relaxed_in": "r²SCAN", "starting_structure": "a calculated one from the Open Quantum Materials Database"}, "ground_state": {"method": "r²SCAN", "program": "our DFT code", "energy_above_hull_meV_per_atom": 5, "magnetic_order": "none"}, "notes_on_the_results": {"notes": ["Within 1.5 eV of the Fermi level the density of states, per eV and atom and averaged over about 0.1 eV, is highest (0.96) at the upper end of that range. Within 1.5 eV of the Fermi level it is lowest (0.25) at +1.05 eV."]}, "run_times": {"this_property": ["Our DFT code, r²SCAN single point with density of states (9 atoms, 360 k-points, 2,299-point k-mesh for the density of states): 47 s on 16 vCPUs (AMD EPYC)."]}}